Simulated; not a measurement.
{"formula": "Li2ZrF6", "space_group": "P-31m", "property": "the electronic and static permittivities, Born charges and optical vibrations at Γ", "method": {"name": "the dielectric response, starting from the crystal as relaxed in LDA", "program": "our DFT code", "run_in": "LDA", "as_run": ["Our DFT code calculated the response to a field and the vibrations at Γ by perturbation theory in LDA, for the relaxed crystal."], "by_quantity": ["birefringence: LDA, of the electrons alone, at long wavelengths; in size", "refractive index: LDA, of the electrons alone, at long wavelengths"], "in_general": "Perturbation theory gives the electronic permittivity and, except in most magnets, the Born charges. Where it can't take the ground state's functional, another stands in. Harmonic vibrations give the ions' part. Against measurements, r²SCAN's electronic permittivity was typically 5% off (HSE06's 2%), at worst 31% high or 66% low, and the top frequency 3%. Across 120 crystals, r²SCAN's static permittivity was typically 4% off below 20, and 21% above. Our DFT code gives the electrons' response and force constants. A repeat uses VASP. Our own scripts take slopes where runs give only forces or Berry phases, impose symmetry and sum rules, find the modes, and apply Gonze and Lee's formulas."}, "notes": ["Our DFT code calculated the response to a field and the vibrations at Γ by perturbation theory in LDA, for the relaxed crystal."], "structure": {"cell": {"a": 4.851, "c": 4.56}, "sites": [["Li", "2c", "1/3", "2/3", 0], ["Zr", "1b", 0, 0, 0.5], ["F", "6k", 0.3339, 0, 0.2413]], "relaxed_in": "LDA", "starting_structure": "a measured one from the Crystallography Open Database"}, "values": {"electronic_permittivity": 2.44, "static_permittivity": 9.1, "refractive_index": 1.562, "birefringence": 0.009, "lowest_optical_vibration_at_Γ_in_cm⁻¹": 157, "highest_vibration_at_Γ_without_the_longitudinal_shift_in_cm⁻¹": 591, "highest_vibration_at_Γ_with_the_longitudinal_shift_in_cm⁻¹": 650}, "notes_on_the_results": {"notes": ["Electronic permittivity ε∞, with the ions held: 2.43 in the plane of a and b and 2.46 along c, with a mean of 2.44. Well below the gap and above the vibrations, the mean gives a refractive index of 1.562, and the birefringence is 0.009, with the higher index for a field along c.", "Born charges in e, as means over directions: Li +1.19, Zr +4.59, F −1.16 (principal values −1.97, −0.78 and −0.74).", "Static permittivity, with the ions free and the cell held: 8.40 in the plane of a and b and 10.6 along c, with a mean of 9.14. Of the 6.70 that the ions add to the mean, 1.65 comes from the vibration at 348 cm⁻¹ (kinetic energy 90% Li), 1.55 from that at 168 cm⁻¹ (76% F and 24% Zr) and 1.51 from that at 157 cm⁻¹ (70% F and 29% Zr). The polar vibrations' mean frequency, weighted by what each adds and taken over inverse squares, is 217 cm⁻¹.", "Optical vibrations at Γ, without the longitudinal shift, in cm⁻¹: 157*, 166 (×2), 168* (×2), 208, 237* (×2), 252 (×2), 276, 292, 318, 348* (×2), 370*, 417 (×2), 467* (×2), 494 (×2), 507*, 591. Those marked * are infrared-active. The lowest one's kinetic energy is 70% F and 29% Zr, and the highest one's 100% F. With the field that a long polar wave brings, the highest frequency in any direction is 650 cm⁻¹, and that vibration's kinetic energy is 59% F, 23% Zr and 19% Li."]}, "run_times": {"this_calculation": ["Our DFT code, LDA DFPT Γ-point phonons, permittivity and Born charges with their ground state (9 atoms, 5×5×5 k-mesh, 5×5×5 k-mesh for the density and further k-points of its own for the field's response): 20 s on 4 vCPUs (AMD EPYC)."]}}